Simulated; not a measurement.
{"material": "amorphous Hf₈₅Y₁₅ oxide", "family": "amorphous high-κ oxides", "design": {"base": "Hf", "second": "Y", "second_percent": 15, "third": null, "third_percent": 0, "fourth": null, "fourth_percent": 0, "nitrogen": 0}, "nominal_atomic_percent": {"Hf": 29.06, "O": 65.81, "Y": 5.13}, "method": "The learned potential PET-MAD-S 1.6 cooled 6 melts of about 100 atoms (starting temperature 4300 to 4400 K) at 94 to 290 K/ps, with its pressure corrected to DFT's, to 45% of their starting temperature, and then to 300 K in a few ps. r²SCAN+rVV10 then relaxed each glass's atoms and volume at 0 K. Springs kept the hot anions from pairing. So fast a quench leaves more disorder than a real glass has, and the composition may really crystallise or unmix. VASP then calculated the cells in r²SCAN+rVV10 at one k-point, without spin. A cell counts as relaxed if no force is over 0.15 eV/Å. A learned potential proposes how the ions follow a strain or a field, and directions in which it slides are pinned. That can leave one cell's modulus a fifth too high. The moduli are Voigt's averages, an upper bound. Neighbours are counted within 1.32 times the cation's usual distance to its three nearest anions, and their means are over the cations. The mean bond length averages each kind of bond's median. The formation energy is from the elements' crystals and molecules, whose runs had their own cutoff and k-meshes, with no correction. The electrons' responses are plain r²SCAN's. The spectrum is of independent electrons on a finer mesh, with the empty bands raised by HSE06's shift. Tauc's line is fitted where α is 30,000 to 200,000 per cm, and no gap is given where it ends well below the cells' lowest transitions. The index is at 633 nm, from ε∞ in a finite field, with that spectrum's dispersion.", "check_against_measurements": {"summary": "Against measurements on dense films and bulk glasses of oxides and oxynitrides, this method's mean error, and its root-mean-square error in a change, were: density 1% low and 5% (45 cases); Young's modulus 18% low and 21% (29 cases); index 1% high and 3% (34 cases); dielectric constant κ 3% low and 37% (76 cases); Tauc gap 13% low and 23% (31 cases, and 1 with no value). Over amorphous materials of all sorts, they were 1% high and 2% for 50 bond lengths, and 1% high and 13% for 53 coordination numbers. No formation energy or thermal conductivity was compared.", "properties": {"density": {"bar": "met", "least_change_taken_as_resolved": "12%"}, "Young's modulus": {"bar": "missed, with an error in a change of 21% (23% among films), against a bar of 11% and 64% for predicting no change", "least_change_taken_as_resolved": "26%"}, "refractive index": {"bar": "missed, with an error in a change of 4.1% among films, against a bar of 3.5% and 19% for predicting no change", "least_change_taken_as_resolved": "7%"}, "dielectric constant κ": {"bar": "missed, with an error in a change of 37% (45% among films), against a bar of 15% and 90% for predicting no change", "least_change_taken_as_resolved": "57%"}, "Tauc gap": {"bar": "missed, with an error in a change of 23%, against a bar of 9% and 39% for predicting no change", "least_change_taken_as_resolved": "26%"}, "mean bond length": {"bar": "missed, with an error in a change of 2.7% among films, against a bar of 2% and 22% for predicting no change", "least_change_taken_as_resolved": "4%"}, "mean coordination number": {"bar": "missed, with an error in a change of 13% (15% among films), against a bar of 10% and 69% for predicting no change", "least_change_taken_as_resolved": "17%"}}}, "density_g_per_cm3": {"mean": 8.892, "standard_error": 0.037, "cells": 6}, "youngs_modulus_gpa": {"mean": 137.008, "standard_error": 8.617, "cells": 5}, "refractive_index": {"mean": 2.08, "standard_error": 0.004, "cells": 4}, "static_dielectric_constant": {"mean": 19.229, "standard_error": 0.559, "cells": 4}, "tauc_gap_ev": {"mean": 5.431, "standard_error": 0.077, "cells": 4}, "mean_coordination": {"mean": 6.402, "standard_error": 0.061, "cells": 6}, "mean_bond_length_angstrom": {"mean": 2.133, "standard_error": 0.004, "cells": 6}, "formation_energy_ev_per_atom": {"mean": -3.758, "standard_error": 0.004, "cells": 6}, "reuss_lower_bound_on_youngs_modulus_gpa": 111.111, "neighbours": {"Hf": {"O": {"number": 6.362, "median_distance_angstrom": 2.099}}, "O": {"Hf": {"number": 2.817, "median_distance_angstrom": 2.099}, "Y": {"number": 0.506, "median_distance_angstrom": 2.323}}, "Y": {"O": {"number": 6.633, "median_distance_angstrom": 2.323}}}, "spectrum": {"note": "Near and below the gap it includes the defect states that so fast a quench leaves.", "photon_energy_ev": [4.4, 4.9, 5.4, 5.9, 6.4, 6.9, 7.4, 7.9, 8.4], "epsilon_2": [0.0, 0.0, 0.031, 0.308, 1.134, 2.497, 3.978, 5.008, 5.453]}, "notes_on_the_results": {"remarks": ["1 of the 6 melts showed Bragg peaks at first, and ended amorphous only when cooled again, faster.", "Cell 6 gave no elastic constants. They came out unstable, which this method's noise can cause.", "HSE06's highest filled and lowest empty levels at Γ, which may be a defect's, lie 5.26, 5.28, 5.40, 5.45 eV apart in the cells. It puts the six levels on each side of the gap 1.10 eV further apart, on average, than r²SCAN does.", "Tauc's line is fitted to the cells' mean r²SCAN spectrum of independent electrons, raised by that much, where α is 30,000 to 200,000 cm⁻¹. α first reaches 10,000 cm⁻¹ at 5.60 eV and 100,000 cm⁻¹ at 6.30 eV.", "The cells' own indices are 2.082, 2.078, 2.089, 2.072, and those cells' mean density is 8.898 g/cm³."]}, "run_times": ["melt and quench on the learned potential PET-MAD-S 1.6, 6 runs (97 to 102 atoms): 3,943 to 8,044 s each on 4 vCPUs (AMD EPYC, Intel Xeon).", "r²SCAN+rVV10 relaxation in VASP, 6 runs (97 to 102 atoms): 313 to 1,381 s each on 16 vCPUs (AMD EPYC, Intel Xeon).", "r²SCAN response to a field in VASP, 4 runs (97 to 102 atoms): 911 to 1,668 s each on 16 vCPUs (AMD EPYC).", "r²SCAN+rVV10 force constants in VASP, 4 runs (97 to 102 atoms): 541 to 764 s each on 16 vCPUs (AMD EPYC, Intel Xeon).", "r²SCAN+rVV10 elastic constants in VASP, 5 runs (97 to 102 atoms): 650 to 1,457 s each on 16 vCPUs (AMD EPYC, Intel Xeon).", "HSE06 levels in VASP, 4 runs (97 to 102 atoms): 176 to 384 s each on 16 vCPUs (AMD EPYC, Intel Xeon).", "r²SCAN optical spectrum in VASP, 4 runs (97 to 102 atoms): 570 to 704 s each on 16 vCPUs (AMD EPYC, Intel Xeon).", "r²SCAN+rVV10 elastic constants in VASP, with no result: 937 s on 16 vCPUs (AMD EPYC)."]}